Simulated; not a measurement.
{"series": "Zr on Ga's site in GaAs, at each charge, as a scatterer of heat", "what_changes": "the charge", "about": "These values are gathered from the members' own records, and the series may have further members that aren't given here. A pair of members is compared in the methods that have both. The methods disagree on it if two put it in opposite orders, each by more than any stated margin, and it's otherwise too close to tell if one is within that margin. Signs are counted likewise. A percentage is null where the mean size is within the margin. Agreement between methods doesn't show that they're right.", "quantities": [{"quantity": "the thermal resistivity that 1e20 defects per cm³ add at 300 K, in m K/kW", "methods_and_checks": ["Each value is from VASP's force constants in that method, our T-matrix for one defect, and phono3py's Boltzmann equation, with our own sum over the three lowest branches. HSE06 and PBEsol take part of their force constants from r²SCAN, so the three aren't independent. Scattering by free carriers is left out, and for dopants that give them the measured added resistivity is typically four times r²SCAN's. For other impurities r²SCAN's is typically off by a factor of 1.6, either way. Both missed our pass mark of 1.5. Defects nearly always lower the conductivity, so the tally of signs says little here."], "members": [{"member": "a charge of +1", "r²SCAN": 17.1, "HSE06": 16.9, "PBEsol": 22.2}, {"member": "a charge of 0", "r²SCAN": 37.6, "HSE06": 25.3}], "agreement": {"all methods": {"on_each_member's_sign": {"agree": 2, "disagree": 0}, "on_each_pair's_order": {"agree": 1, "disagree": 0}}, "HSE06 against r²SCAN": {"on_each_member's_sign": {"agree": 2, "disagree": 0}, "on_each_pair's_order": {"agree": 1, "disagree": 0}, "mean_difference": -6.25, "mean_absolute_difference_as_percent_of_the_mean_size": 22.9, "mean_absolute_difference_in_changes_between_members_as_percent_of_their_mean_size": 59.0}}}, {"quantity": "the fall in the conductivity, as a mean over directions, at 300 K with 1e20 defects per cm³, in per cent", "methods_and_checks": ["Each value is from VASP's force constants in that method, our T-matrix for one defect, and phono3py's Boltzmann equation, with our own sum over the three lowest branches. HSE06 and PBEsol take part of their force constants from r²SCAN, so the three aren't independent. Scattering by free carriers is left out, and for dopants that give them the measured added resistivity is typically four times r²SCAN's. For other impurities r²SCAN's is typically off by a factor of 1.6, either way. Both missed our pass mark of 1.5. Defects nearly always lower the conductivity, so the tally of signs says little here."], "members": [{"member": "a charge of +1", "r²SCAN": 42.5, "HSE06": 44.3, "PBEsol": 45.0}, {"member": "a charge of 0", "r²SCAN": 61.9, "HSE06": 54.3}], "agreement": {"margin": 1.0, "all methods": {"on_each_member's_sign": {"agree": 2, "disagree": 0}, "on_each_pair's_order": {"agree": 1, "disagree": 0}}, "HSE06 against r²SCAN": {"on_each_member's_sign": {"agree": 2, "disagree": 0}, "on_each_pair's_order": {"agree": 1, "disagree": 0}, "mean_difference": -2.9, "mean_absolute_difference_as_percent_of_the_mean_size": 9.0, "mean_absolute_difference_in_changes_between_members_as_percent_of_their_mean_size": 48.5}}}, {"quantity": "the guest's mean stiffness against being moved alone, as a change in per cent from that of the atom that it replaces", "methods_and_checks": ["Each value is from VASP's force constants in that method, our T-matrix for one defect, and phono3py's Boltzmann equation, with our own sum over the three lowest branches. HSE06 and PBEsol take part of their force constants from r²SCAN, so the three aren't independent. Scattering by free carriers is left out, and for dopants that give them the measured added resistivity is typically four times r²SCAN's. For other impurities r²SCAN's is typically off by a factor of 1.6, either way. Both missed our pass mark of 1.5."], "members": [{"member": "a charge of +1", "r²SCAN": 35.0, "HSE06": 30.0, "PBEsol": 33.0}, {"member": "a charge of 0", "r²SCAN": 28.0, "HSE06": 24.0}], "agreement": {"margin": 2.0, "all methods": {"on_each_member's_sign": {"agree": 2, "disagree": 0}, "on_each_pair's_order": {"agree": 1, "disagree": 0}}, "HSE06 against r²SCAN": {"on_each_member's_sign": {"agree": 2, "disagree": 0}, "on_each_pair's_order": {"agree": 1, "disagree": 0}, "mean_difference": -4.5, "mean_absolute_difference_as_percent_of_the_mean_size": 14.3, "mean_absolute_difference_in_changes_between_members_as_percent_of_their_mean_size": 14.3}}}]}